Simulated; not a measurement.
{"formula": "C4H6HgN8", "space_group": "I4_1/a", "property": "spin–orbit splittings at the band edges", "method": {"name": "r²SCAN with spin–orbit coupling", "program": "dft", "known_error": "In our tests on 11 semiconductors with no atom heavier than tellurium, r²SCAN's split-off energies were typically 5% under the measured ones (in Carrier and Wei, arXiv:cond-mat/0403409), while its gaps are usually too narrow, and its spin splittings have had only one test against measurement (Sakano et al., arXiv:1205.3005)."}, "notes": ["The bands, and so the gap, were made self-consistent with spin–orbit coupling, with no atom moved.", "The crystal has an inversion, which with time reversal keeps every level twofold, so no band's spins are split.", "Coordinates of k are in the reciprocal axes of the conventional cell.", "The remaining notes are on the crystal's structure and ground state.", "The gap in r²SCAN+rVV10 is typically 20 to 30% too narrow, by our tests."], "caution": "The crystal's structure or ground state is in some doubt; see the notes after the results.", "structure": {"origin_choice": 2, "cell": {"a": 11.576, "c": 12.127}, "sites": [["Hg", "4a", 0, 0.25, 0.125], ["Hg", "4b", 0, 0.25, 0.625], ["C", "16f", 0.015, 0.0126, 0.2748], ["C", "16f", 0.1019, 0.0557, 0.3536], ["N", "16f", 0.0291, 0.4282, 0.1907], ["N", "16f", 0.0318, 0.0927, 0.7268], ["N", "16f", 0.1028, -0.0016, 0.8633], ["N", "16f", 0.1046, 0.0971, 0.8139], ["H", "16f", 0.1095, 0.1491, 0.3457], ["H", "16f", 0.0772, 0.0343, 0.4379], ["H", "16f", 0.1865, 0.0177, 0.3372]], "relaxed_in": "r²SCAN+rVV10", "starting_structure": "a measured one from the Crystallography Open Database"}, "values": {"r²SCAN_gap_without_the_coupling_eV": 4.17, "r²SCAN_gap_with_the_coupling_eV": 4.13, "valence_top_at": "zone-boundary point k = (0.5, 0.5, 0.5)", "conduction_bottom_at": "Γ", "valence_spin_splitting_meV": 0, "valence_spin_splitting_coefficient_α_eV_Å": 0, "conduction_spin_splitting_meV": 0, "conduction_spin_splitting_coefficient_α_eV_Å": 0}, "ground_state": {"method": "r²SCAN+rVV10", "program": "dft", "energy_above_hull_meV_per_atom": 317, "magnetic_order": "none"}, "notes_on_the_results": {"notes": ["Without the coupling, neither edge is a threefold level that lies clear of the other bands, so no split-off energy is given.", "The remaining notes are on the crystal's structure and ground state.", "Its cell's c ends 8% shorter than in the measured structure from which it began, which is beyond the usual error."]}, "run_times": {"this_property": ["r²SCAN single point, 2 runs (76 atoms): 8 s (16 k-points) and 14 s (4×4×4 k-mesh) on 16 vCPUs (AMD EPYC).", "r²SCAN single point with band energies, 2 runs (76 atoms, 16 k-points): 10 s (bands at 7 k-points) and 12 s (bands at 14 k-points) on 16 vCPUs (AMD EPYC).", "r²SCAN+SOC single point with band energies (76 atoms, 16 k-points, with a search for the band edges over many further k-points): 36 s on 16 vCPUs (AMD EPYC).", "Together these used 21 vCPU-minutes."]}}